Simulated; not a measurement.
{"formula": "LiNbO3", "space_group": "R3c", "property": "the electronic and static permittivities, Born charges and optical vibrations at Γ", "method": {"name": "the dielectric response, starting from the crystal as relaxed in PBE", "program": "our DFT code", "run_in": "PBE", "as_run": ["Our DFT code calculated the response to a field and the vibrations at Γ by perturbation theory in PBE, for the relaxed crystal."], "by_quantity": ["birefringence: PBE, of the electrons alone, at long wavelengths; in size", "refractive index: PBE, of the electrons alone, at long wavelengths"], "in_general": "Perturbation theory gives the electronic permittivity and, except in most magnets, the Born charges. Where it can't take the ground state's functional, another stands in. Harmonic vibrations give the ions' part. Against measurements, r²SCAN's electronic permittivity was typically 5% off (HSE06's 2%), at worst 31% high or 66% low, and the top frequency 3%. Across 120 crystals, r²SCAN's static permittivity was typically 4% off below 20, and 21% above. Our DFT code gives the electrons' response and force constants. A repeat uses VASP. Our own scripts take slopes where runs give only forces or Berry phases, impose symmetry and sum rules, find the modes, and apply Gonze and Lee's formulas."}, "notes": ["Our DFT code calculated the response to a field and the vibrations at Γ by perturbation theory in PBE, for the relaxed crystal."], "values": {"electronic_permittivity": 5.24, "static_permittivity": 36.6, "refractive_index": 2.288, "birefringence": 0.067, "lowest_optical_vibration_at_Γ_in_cm⁻¹": 144, "highest_vibration_at_Γ_without_the_longitudinal_shift_in_cm⁻¹": 858, "highest_vibration_at_Γ_with_the_longitudinal_shift_in_cm⁻¹": 858}, "structure": {"cell": {"a": 5.19, "c": 14.015}, "sites": [["Li", "6a", 0, 0, 0], ["Nb", "6a", 0, 0, 0.2189], ["O", "18b", 0.0474, 0.3422, 0.2816]], "relaxed_in": "PBE", "starting_structure": "a measured one from the Crystallography Open Database"}, "notes_on_the_results": {"notes": ["Electronic permittivity ε∞, with the ions held: 5.34 in the plane of a and b and 5.03 along c, with a mean of 5.24. Well below the gap and above the vibrations, the mean gives a refractive index of 2.288, and the birefringence is 0.067, with the lower index for a field along c.", "Born charges in e, as means over directions: Li +1.16, Nb +6.85, O −2.67 (principal values −5.15, −1.52 and −1.35). For a shift and a field along c they are +1.04, +6.34 and −2.46.", "Static permittivity, with the ions free and the cell held: 42.5 in the plane of a and b and 24.8 along c, with a mean of 36.6. Of the 31.4 that the ions add to the mean, 13.5 comes from the vibration at 144 cm⁻¹ (kinetic energy 73% O and 23% Nb), 5.11 from that at 252 cm⁻¹ (80% O and 13% Li) and 3.55 from that at 237 cm⁻¹ (63% Li and 35% O). The polar vibrations' mean frequency, weighted by what each adds and taken over inverse squares, is 188 cm⁻¹.", "Optical vibrations at Γ, without the longitudinal shift, run from 144 to 858 cm⁻¹, and number 27. The lowest one's kinetic energy is 73% O and 23% Nb, and the highest one's 98% O. With the field that a long polar wave brings, the polar vibrations reach 831 cm⁻¹ at most, so the highest frequency is still the 858 of one that isn't polar."]}, "run_times": {"this_calculation": ["Our DFT code, PBE DFPT Γ-point phonons, permittivity and Born charges with their ground state (10 atoms, 108 k-points, 144-point k-mesh for the field's response in a reduced basis): 1.7 min on 4 vCPUs (AMD EPYC)."]}}